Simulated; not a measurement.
{"formula": "RbTlGeS3", "space_group": "C2/m", "property": "effective masses", "method": {"name": "r²SCAN+rVV10 without spin–orbit coupling or phonons, as the bare bands' conductivity masses, averaged over each edge's carriers at 300 K", "program": "The DFT code and BoltzTraP2 26.3.1", "known_error": "In our tests against HSE06 with spin–orbit coupling, r²SCAN's mean masses were 8% off for the electrons of 12 semiconductors and 13% off for the holes of nine, which were mostly too light."}, "notes": ["A carrier's mass is the harmonic mean over directions.", "The distance to the next band is the least at one k-point, among the states within 0.1 eV of the edge.", "Spin–orbit coupling on its heavy atoms can change the masses markedly.", "Coordinates of k are in the reciprocal axes of the conventional cell.", "The remaining notes are on the crystal's structure and ground state.", "The gap in r²SCAN+rVV10 is typically 20 to 30% too narrow, by our tests."], "structure": {"cell": {"a": 12.91, "b": 6.743, "c": 9.463, "beta": 124.53}, "sites": [["Rb", "4i", 0.2035, 0, 0.8264], ["Tl", "4i", 0.4013, 0, 0.6124], ["Ge", "4i", 0.1169, 0, 0.1886], ["S", "4g", 0, 0.2481, 0], ["S", "4i", 0.1108, 0, 0.4125], ["S", "4i", 0.3055, 0, 0.2444]], "relaxed_in": "r²SCAN+rVV10", "starting_structure": "a calculated one, made by putting other elements into a structure from the Materials Project or the Crystallography Open Database and relaxing it with the learned potential PET-OMat"}, "values": {"electron_mass_mₑ": 1.1, "electron_masses_by_direction_mₑ": {"along b": 0.79, "at 16° from a": 0.93, "at 16° from the normal to the ab plane": 2.4}, "electron_density_of_states_mass_mₑ": 1.7, "effective_density_of_conduction_states_at_300_K_per_cm3": 5.4e+19, "conduction_bottom_at": "near k = (0, 0, 0.33)", "distance_to_the_next_conduction_band_eV": 0.91, "hole_mass_mₑ": 1.2, "hole_masses_by_direction_mₑ": {"along b": 0.6, "at 2° from [10−1]": 1.8, "at 21° from the normal to the ab plane": 4.2}, "hole_density_of_states_mass_mₑ": 2.7, "effective_density_of_valence_states_at_300_K_per_cm3": 1.1e+20, "valence_top_at": "zone-boundary point k = (0.5, 0.5, 0)", "distance_to_the_next_valence_band_eV": 0.18}, "ground_state": {"method": "r²SCAN+rVV10", "program": "dft", "energy_above_hull_meV_per_atom": 0, "magnetic_order": "none"}, "run_times": {"this_property": ["r²SCAN+rVV10 single point with band energies (12 atoms, 36 k-points, bands at 55 k-points): 20 s on 4 vCPUs (Intel Xeon Platinum 8488C).", "r²SCAN+rVV10 single point with band energies, 2 runs (12 atoms, 36 k-points): 14 s (bands at 320 k-points) and 15 s (bands at 285 k-points) on 16 vCPUs (AMD EPYC).", "r²SCAN+rVV10 single point with band energies, 2 runs (12 atoms, 36 k-points): 4 s (bands at 320 k-points) and 4 s (bands at 262 k-points) on one H100 GPU.", "BoltzTraP2, band interpolation and Boltzmann transport (12 atoms, 3 bands, 562 irreducible k-points): 6 s on 4 vCPUs (AMD EPYC).", "Together these used 9.5 vCPU-minutes and 8 s of an H100."]}}